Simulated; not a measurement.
{"formula": "Na3SbS4", "space_group": "P-42_1c", "property": "band gap under pressure", "method": {"name": "r²SCAN, from cells of slightly less and more volume with the shape and atoms relaxed, at 0 K", "program": "dft", "known_error": "In our tests of r²SCAN on nine mostly stiff crystals without moments, the gap's dE/d ln V was on average 1.0 eV from the measured one and its dE/dP 7 meV per GPa, though a soft crystal's error per GPa can be many times that."}, "notes": ["The slopes leave out spin–orbit coupling, which can change them.", "The remaining notes are on the crystal's structure and ground state.", "The gap in r²SCAN is typically 20 to 30% too narrow, by our tests."], "caution": "Some of these results are doubtful; see the notes after them.", "structure": {"cell": {"a": 7.133, "c": 7.34}, "sites": [["Na", "2a", 0, 0, 0], ["Na", "4d", 0, 0.5, 0.0783], ["Sb", "2b", 0, 0, 0.5], ["S", "8e", 0.1702, 0.2104, 0.3191]], "relaxed_in": "r²SCAN", "starting_structure": "a measured one from the Crystallography Open Database"}, "values": {"gap_slope_with_pressure_meV_per_GPa": -30.0, "gap_slope_with_log_volume_eV": 0.7, "least_direct_gap_slope_with_log_volume_eV": 0.7, "hydrostatic_bulk_modulus_GPa": 23.2}, "ground_state": {"method": "r²SCAN", "program": "dft", "energy_above_hull_meV_per_atom": 0, "band_gap_eV": 2.43, "band_gap_with_spin_orbit_eV": 2.42, "magnetic_order": "none"}, "notes_on_the_results": {"notes": ["With 2% less and more volume (steps of 0.02 in ln V), and the shape and atoms relaxed, the pressure changes by +0.49 and −0.44 GPa, which is a bulk modulus of 23.2 GPa. Each 1% of volume changes a by 0.31% and c by 0.38%.", "The r²SCAN gap changes by −15 meV when squeezed and by +13 meV when stretched, so dE/d ln V is 0.70 eV and dE/dP is −30.0 meV per GPa.", "The gap stays direct, so the least direct gap has nearly the same slope.", "A slope of under 1 eV in the volume is within the method's error, so even its sign is unsure."]}, "run_times": {"this_property": ["r²SCAN relaxation in a fixed cell, 5 runs (16 atoms, 96 k-points): from 11 s (2 steps) to 22 s (5 steps) on 16 vCPUs (AMD EPYC), summing to 72 s.", "r²SCAN single point with band energies, 3 runs (16 atoms, 36 k-points, bands at 21 k-points): 16 to 18 s each on 4 vCPUs (AMD EPYC), summing to 52 s.", "Together these used 23 vCPU-minutes."]}}